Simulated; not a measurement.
{"formula": "La2FePdO6", "space_group": "C2/m", "property": "a calculation that gave no result", "of": {"calculation": "a fit to the energies of spin orders", "settings": {"transition": "Curie"}}, "method": {"name": "a fit to the energies of spin orders, for the crystal as relaxed in r²SCAN+U (U = 2.5 eV on Fe)", "program": "The DFT code for the ground state"}, "notes": ["The remaining notes are on the crystal's structure and ground state.", "r²SCAN+U can choose the wrong magnetic order, or give one to a crystal that really has none."], "caution": "The crystal's structure or ground state is in some doubt; see the notes after the results.", "structure": {"cell": {"a": 9.901, "b": 5.506, "c": 5.599, "beta": 123.96}, "sites": [["La", "4i", 0.248, 0, 0.7357], ["Fe", "2a", 0, 0, 0], ["Pd", "2d", 0, 0.5, 0.5], ["O", "4i", 0.2325, 0, 0.1404], ["O", "8j", 0.0565, 0.249, 0.3048]], "relaxed_in": "r²SCAN+U (U = 2.5 eV on Fe)", "starting_structure": "a calculated one from the Alexandria database"}, "ground_state": {"method": "r²SCAN+U", "program": "dft", "energy_above_hull_meV_per_atom": 51, "magnetic_order": "ferrimagnetic"}, "notes_on_the_results": {"notes": ["The calculation in r²SCAN+U (U = 2.5 eV on Fe) gave no ordering temperature. The couplings were to be fitted to the energies of collinear orders. 13 runs were made, in cells of up to 40 atoms, of which 8 are left out, for moments that changed their sizes or directions. The k-meshes have 36 to 72 points. That leaves too few to fix the couplings, so there are no values. Spins that turn over or change size with their order don't follow a Heisenberg model.", "The remaining notes are on the crystal's structure and ground state.", "The crystal's relaxation began in space group R-3 with 10 atoms in the primitive cell, and didn't keep that symmetry.", "The crystal has moments on Pd, which has no U, and in our tests on such compounds the gap in r²SCAN+U was typically a third of HSE06's."]}, "run_times": {"this_calculation": ["r²SCAN+U single point, 13 runs (spin-polarised): from 13 s (20 atoms, 72 k-points) to 41 s (40 atoms, 45 k-points) on 16 vCPUs, summing to 5.2 min."]}}